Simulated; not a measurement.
{"formula": "SrNi2Fe(PO4)3", "space_group": "Imma", "property": "surface energy and band edges", "of": {"face": "(0 1 1)", "termination": "half a plane of Fe, with 2 O at 0.11 Å beneath it as cut"}, "method": {"name": "r²SCAN+U (U = 2.4 eV on Ni and 2.5 eV on Fe) on a slab, with HSE06 for the band edges that are marked so", "program": "dft"}, "notes": ["The cut leaves half of one plane on each side, and a face that ends in a whole plane can have very different values.", "The cut breaks 10.5 Ni–O (2.06 to 2.10 Å), 5.2 Sr–O (2.65 Å) and 3.9 Fe–O (1.97 to 2.08 Å) bonds per nm², for the two new faces together.", "With a U, the d or f electrons at a face may have several states, and no other was sought.", "The slab is bare and stoichiometric. A learned potential (PET-OMat) chose its cut and starting positions, from which r²SCAN+U relaxed it, with its middle held.", "The remaining notes are on the crystal's structure and ground state.", "In our tests on oxides, the gap in r²SCAN with a U missed measured ones by 0.5 eV on average, and was about as often too wide as too narrow.", "r²SCAN+U can choose the wrong magnetic order, or give one to a crystal that really has none."], "caution": "Some of these results are doubtful; see the notes after them.", "values": {"surface_energy_J_per_m2": null, "ionisation_energy_eV": null, "electron_affinity_eV": null}, "structure": {"cell": {"a": 10.401, "b": 13.163, "c": 6.519}, "sites": [["Sr", "4e", 0, 0.25, 0.4086], ["Ni", "8g", 0.25, 0.6335, 0.25], ["Fe", "4a", 0, 0, 0], ["P", "4e", 0, 0.25, 0.9135], ["P", "8g", 0.25, 0.0714, 0.25], ["O", "8h", 0, 0.1558, 0.0505], ["O", "8i", 0.118, 0.25, 0.7682], ["O", "16j", 0.1383, 0.0066, 0.7935], ["O", "16j", 0.2112, 0.1356, 0.4339]], "relaxed_in": "r²SCAN+U (U = 2.4 eV on Ni and 2.5 eV on Fe)", "starting_structure": "a calculated one from the Materials Project", "slab": {"atoms": 228, "thickness_A": 17.5, "surface_cell": {"a": 10.4, "b": 14.69, "gamma": 90.0}}}, "ground_state": {"method": "r²SCAN+U", "program": "dft", "energy_above_hull_meV_per_atom": 0, "magnetic_order": "antiferromagnetic"}, "notes_on_the_results": {"notes": ["The slab, or the cell that it's set against, may not have kept the crystal's state of spins and orbitals, since the slab has under a quarter of that cell's gap. So its figures are unreliable, and none is given as a value."], "on_the_method": {"known_error": "None applies, since it gives no value."}}, "run_times": {"this_property": ["The learned potential PET-OMat, first guess at the structure, which DFT may not use (76 atoms): 17 s on 4 vCPUs (AMD EPYC).", "The learned potential PET-OMat, screening and relaxations of candidate slabs, 6 runs: from 10 s (at most 96 atoms) to 11 min (at most 200 atoms, 1 face) on 16 vCPUs, summing to 31 min.", "r²SCAN+U relaxation in a fixed cell, 5 runs (spin-polarised, cell with vacuum): from 1.8 min (76 atoms, 6 k-points, 5 steps) to 30 min (152 atoms, 12 k-points, 5 steps) on 16 vCPUs (Intel Xeon), summing to 62 min.", "r²SCAN+U relaxation in a fixed cell, 2 runs (228 atoms, spin-polarised, cell with vacuum): 22 min (12 k-points, 6 steps) and 25 min (8 k-points, 5 steps) on 32 vCPUs (Intel Xeon).", "r²SCAN+U single point, 15 runs (spin-polarised): from 42 s (76 atoms, 4 k-points, cell with vacuum) to 28 min (228 atoms, 4 k-points, cell with vacuum) on 16 vCPUs, summing to 2.0 h.", "r²SCAN+U single point, 4 runs (228 atoms, spin-polarised, cell with vacuum): from 16 min (8 k-points) to 2.2 h (36 k-points) on 32 vCPUs (Intel Xeon), summing to 4.1 h.", "r²SCAN+U single point with band energies, 3 runs (spin-polarised): from 42 s (76 atoms, 8 k-points, bands at 1 k-point) to 47 min (228 atoms, 10 k-points, bands at 17 k-points, cell with vacuum) on 16 vCPUs (Intel Xeon), summing to 62 min.", "HSE06 single point with band energies (76 atoms, 4 k-points, bands at 3 k-points, spin-polarised): 76 s on 32 vCPUs (AMD EPYC).", "HSE06 single point (76 atoms, 4 k-points, spin-polarised, cell with vacuum): 4.0 min on 16 vCPUs (AMD EPYC).", "HSE06 single point, 2 runs (152 atoms, spin-polarised, cell with vacuum): 24 min (3 k-points) and 30 min (4 k-points) on 32 vCPUs (Intel Xeon).", "Together these used 260 vCPU-hours.", "These runs were for 5 cuts of its faces together."]}}